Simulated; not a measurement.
{"formula": "RbLi(BH4)2", "space_group": "Cmc2_1", "property": "Seebeck coefficient against doping and temperature", "of": {"carriers": "electrons"}, "method": {"name": "Boltzmann equation at a constant relaxation time, on HSE06's bands with spin–orbit coupling, as our own script fitted them to its levels and r²SCAN's", "program": "The DFT code and BoltzTraP2 26.3.1", "known_error": "In our only tests with gaps over 1 eV in r²SCAN, on three oxides and TiCoSb, whose gaps reach 2.2 eV, it fell short of all 14 measured coefficients, typically by a third."}, "notes": ["BoltzTraP2 interpolated the bands from 192 k-points that symmetry leaves distinct, and misses further points near the edges by about 4 meV.", "Each mass is that of one parabolic band with as many electrons and the same conductivity or Seebeck coefficient.", "The values without an axis are for grains of all orientations side by side.", "While one sign of carrier conducts, the coefficient depends on how the relaxation time changes with energy, and not on its length. The second set of values has scattering in proportion to the density of states, which in doped crystals missed measurements by more, nearly always falling short, and sometimes had the wrong sign.", "The highest power factor is sought among the dopings of 10¹⁷ to 10²¹ per cm³ that give the coefficient the carriers' own sign, and leave the Fermi level within 0.5 eV of the gap.", "Doping only moves the Fermi level in the static crystal's bands, which is crude at 10²¹ per cm³. Phonon drag and polarons are left out, and whether the crystal can be so doped or so heated isn't calculated.", "The remaining notes are on the crystal's structure and ground state.", "The gap in r²SCAN is typically 20 to 30% too narrow, by our tests."], "caution": "Some of these results are doubtful; see the notes after them.", "values": {"net_doping_per_cm3": [1e+18, 1e+19, 1e+20, 1e+21], "seebeck_coefficient_microvolt_per_K": {"300 K": [-444, -250, -89, null], "600 K": [-532, -336, -153, null], "900 K": [-585, -387, -198, -57]}, "seebeck_coefficient_with_scattering_by_density_of_states_microvolt_per_K": {"300 K": [-396, -207, -64, null], "600 K": [-487, -291, -116, null], "900 K": [-538, -341, -156, -29]}, "seebeck_coefficient_by_axis_microvolt_per_K": {"a": {"300 K": [-443, -250, -88, null], "600 K": [-532, -335, -152, null], "900 K": [-584, -386, -197, -58]}, "b": {"300 K": [-443, -249, -89, null], "600 K": [-532, -335, -152, null], "900 K": [-584, -386, -197, -56]}, "c": {"300 K": [-447, -253, -92, null], "600 K": [-536, -340, -155, null], "900 K": [-589, -392, -202, -59]}}, "conductivity_over_relaxation_time_1e18_per_ohm_m_s": {"300 K": [0.045, 0.45, 4.4, null], "600 K": [0.044, 0.44, 4.4, null], "900 K": [0.043, 0.43, 4.3, 39]}, "conductivity_over_relaxation_time_by_axis_1e18_per_ohm_m_s": {"a": {"300 K": [0.053, 0.53, 5.2, null], "600 K": [0.052, 0.52, 5.1, null], "900 K": [0.051, 0.51, 5.0, 45]}, "b": {"300 K": [0.059, 0.58, 5.7, null], "600 K": [0.057, 0.57, 5.7, null], "900 K": [0.056, 0.56, 5.6, 50]}, "c": {"300 K": [0.022, 0.23, 2.3, null], "600 K": [0.023, 0.23, 2.3, null], "900 K": [0.023, 0.23, 2.3, 22]}}, "fermi_level_above_the_conduction_band_bottom_eV": {"300 K": [-0.07, 0.0, 0.11, null], "600 K": [-0.19, -0.07, 0.09, null], "900 K": [-0.33, -0.15, 0.06, 0.5]}, "conductivity_mass_in_electron_masses": {"300 K": [0.63, 0.63, 0.64, null], "600 K": [0.64, 0.64, 0.65, null], "900 K": [0.65, 0.65, 0.66, 0.72]}, "seebeck_mass_in_electron_masses": {"300 K": [0.68, 0.68, 0.68, null], "600 K": [0.68, 0.68, 0.67, null], "900 K": [0.68, 0.68, 0.68, 0.65]}, "highest_power_factor_over_relaxation_time_1e10_W_per_m_K2_s": {"300 K": 3.8, "600 K": 10, "900 K": 19}, "doping_at_that_power_factor_per_cm3": {"300 K": 5e+19, "600 K": 1e+20, "900 K": 2e+20}, "seebeck_coefficient_at_that_power_factor_microvolt_per_K": {"300 K": -130, "600 K": -134, "900 K": -135}, "gap_of_these_bands_eV": 7.1}, "structure": {"cell": {"a": 4.5, "b": 14.2, "c": 7.838}, "sites": [["Rb", "4a", 0, 0.1269, 0], ["Li", "4a", 0, 0.3961, 0.0558], ["B", "4a", 0, 0.1881, 0.5843], ["B", "4a", 0, 0.4845, 0.7778], ["H", "4a", 0, 0.102, 0.5759], ["H", "4a", 0, 0.2218, 0.4412], ["H", "4a", 0, 0.4306, 0.3028], ["H", "4a", 0, 0.4692, 0.6246], ["H", "8b", 0.2191, 0.2133, 0.6648], ["H", "8b", 0.2239, 0.4505, 0.839]], "relaxed_in": "r²SCAN", "starting_structure": "a calculated one from the Materials Cloud three-dimensional crystals database, as copied in the data set Massive Atomic Diversity"}, "ground_state": {"method": "r²SCAN", "program": "dft", "energy_above_hull_meV_per_atom": 9, "magnetic_order": "none"}, "notes_on_the_results": {"notes": ["The bands are r²SCAN's, corrected by a fit to HSE06's own levels at 57 k-points. Near the edges the fit misses a point that is left out of it by about 2 meV, on average.", "The bands have a gap of 7.10 eV, against a gap of 6.31 eV in r²SCAN with spin–orbit coupling.", "Within 0.3 eV of their bottom, the conduction bands have minima at the zone-boundary point k = (0, 1, 0) (one valley). Here k is in the reciprocal axes of the conventional cell. Valleys with a barrier of under 15 meV between them count as one.", "A null Seebeck coefficient at one doping is where the Fermi level would lie over 0.5 eV beyond the gap, which wasn't calculated.", "The remaining notes are on the crystal's structure and ground state.", "The crystal lies 9 meV per atom above another structure of this formula, one built by analogy with a form of KLiB₂H₈, in space group Pnma."]}, "run_times": {"this_property": ["r²SCAN+SOC single point with band energies, 4 runs (24 atoms, 45 k-points): from 9 s (bands at 12 k-points) to 36 s (bands at 155 k-points) on 16 vCPUs (AMD EPYC), summing to 79 s.", "Gaussian-process model of a hybrid's correction to the bands, 3 runs: 2 to 4 s each on 4 vCPUs (Intel Xeon), summing to 9 s.", "HSE06+SOC single point with band energies, 2 runs (24 atoms, 32 k-points, light settings): 2.0 min (bands at 25 k-points) and 2.2 min (bands at 20 k-points) on 16 vCPUs (AMD EPYC).", "BoltzTraP2, band interpolation and Boltzmann transport (24 atoms, 24 bands, 192 irreducible k-points): 10 s on 4 vCPUs (Intel Xeon).", "BoltzTraP2, band interpolation and search for valleys (24 atoms, 24 bands, 192 irreducible k-points): 4 s on 4 vCPUs (Intel Xeon).", "Together these used 90 vCPU-minutes."]}}